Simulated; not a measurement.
{"formula": "TlAg2ScF6", "space_group": "R-3", "property": "refractive index and optical absorption", "method": {"name": "r²SCAN by independent particles, moved to HSE06's gap, without excitons, local fields, phonons or spin–orbit coupling", "program": "dft", "known_error": "In our tests on 54 crystals with direct gaps over 1.2 eV, it missed the refractive index measured below the gap by 3% on average, while Abbe numbers were about a quarter too high, and absorption near the edge was often only half the measured."}, "notes": ["If p, d or f levels of Tl form a band edge, spin–orbit coupling mixes them, which can brighten a weak or forbidden transition, though not one that parity forbids, and can shrink the spread between polarisations.", "The onsets share the error of HSE06's gap. In our tests on ten halides of Tl or Pb, HSE06 without spin–orbit coupling missed the measured gap by 0.3 eV on average, either way.", "In our tests on five halides of Tl or Pb, HSE06's gap with the coupling was 0.4 to 1.0 eV narrower than the measured one.", "Coordinates of k are in the reciprocal axes of the conventional cell.", "The remaining notes are on the crystal's structure and ground state.", "r²SCAN puts Cu's and Ag's filled d levels too high, so such a compound's gap is typically 1 to 2 eV too narrow, and can close.", "With spin–orbit coupling a gap in r²SCAN is usually too narrow, so it needn't be nearer the real one than the gap without."], "caution": "Some of these results are doubtful; see the notes after them.", "structure": {"cell": {"a": 6.252, "c": 14.948}, "sites": [["Tl", "3a", 0, 0, 0], ["Ag", "6c", 0, 0, 0.2763], ["Sc", "3b", 0, 0, 0.5], ["F", "18f", 0.0139, 0.2678, 0.4204]], "relaxed_in": "r²SCAN", "starting_structure": "a calculated one from the Alexandria database"}, "values": {"refractive_index_at_long_wavelengths": 1.67, "electronic_permittivity": 2.8, "refractive_index_at_589_nm": 1.7, "refractive_index_at_589_nm_by_polarisation": {"across c": 1.7, "along c": 1.69}, "birefringence_at_long_wavelengths": 0.007, "birefringence_at_589_nm": 0.007, "abbe_number": 39, "onset_of_direct_absorption_at_1_per_μm_eV": 5.26, "onset_above_band_gap_eV": 0.08, "onset_of_direct_absorption_at_10_per_μm_eV": 5.63, "direct_absorption_at_589_nm_per_μm": 0, "efficiency_of_an_ideal_solar_cell_0.5_μm_thick_by_direct_absorption_percent": 0.0}, "ground_state": {"method": "r²SCAN", "program": "dft", "energy_above_hull_meV_per_atom": 38, "magnetic_order": "none"}, "notes_on_the_results": {"notes": ["Every transition is moved up by 1.38 eV, which makes the least direct gap 5.22 eV, as in HSE06. The band gap in HSE06 is 5.18 eV, and without phonons nothing is absorbed between the two.", "The transition across r²SCAN's least direct gap, at the zone-boundary point k = (0, 0, 1.5), is weak: its Kane energy 2|p|²/m is 0.36 eV, as a mean over polarisations (0.54 across c and 0.00 along c). That is summed over the 2 transitions within about 0.03 eV of the lowest. The first transition at that point whose mean Kane energy is 1 eV or more lies 0.37 eV higher.", "Some polarisation reaches 1 per μm at 5.25 eV, and at 5.45 eV all of them do, a spread of 0.20 eV. By axis, it is first reached at 5.25 eV across c and 5.45 eV along c.", "Up to 12 eV, the mean ε₂, smoothed by 0.1 eV, has peaks of 2.2 at 6.5 eV, 3.1 at 8.3 eV, 3.1 at 9.9 eV and 2.0 at 11.1 eV.", "Spin–orbit coupling, which is left out, narrows the least direct gap by 0.20 eV, and may move the onsets by as much."]}, "run_times": {"this_property": ["HSE06 single point with band energies (10 atoms, 3×3×3 k-mesh, bands at 5 k-points): 10 s on 16 vCPUs (Intel Xeon).", "r²SCAN single point with independent-particle optics (10 atoms, 98 k-points, 92 bands, k·p interpolation between the k-points): 43 s on 4 vCPUs (Intel Xeon).", "r²SCAN single point with independent-particle optics (10 atoms, 98 k-points, 1 k-point for the optics, 25 empty bands): 9 s on 4 vCPUs (Intel Xeon).", "Together these used 6.1 vCPU-minutes."]}}